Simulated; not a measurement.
{"formula": "Y3CuO6", "space_group": "P-1", "property": "self-trapping of a carrier as a small polaron", "of": {"carrier": "hole"}, "method": {"name": "r²SCAN supercell at one k-point, searched from several distortions in PBEsol, with the carrier's self-interaction avoided by taking its energy from an orbital of the distorted, neutral cell and its forces from a run with a twentieth of it, and corrected for the cell's size", "program": "VASP 6.6.1, with our DFT code for the permittivities, and pydefect 0.10.1 for the correction", "known_error": "In 34 cases in oxides and halides, of which only three were free holes, it agreed with measurement on whether a carrier traps itself."}, "notes": ["The remaining notes are on the crystal's structure and ground state.", "In our tests on oxides and fluorides of Cu or Ag that is beyond divalent, the gap in r²SCAN was typically 45 to 65% narrower than HSE06's, which may itself be too wide."], "values": {"trapping_energy_eV": null}, "structure": {"cell": {"a": 3.579, "b": 5.394, "c": 6.826, "alpha": 91.11, "beta": 102.29, "gamma": 91.53}, "sites": [["Y", "1a", 0, 0, 0], ["Y", "2i", 0.3908, 0.468, 0.73], ["Cu", "1b", 0, 0, 0.5], ["O", "2i", 0.1236, 0.8049, 0.302], ["O", "2i", 0.1499, 0.2904, 0.388], ["O", "2i", 0.4798, 0.7428, 0.9788]], "relaxed_in": "r²SCAN", "starting_structure": "a calculated one from the Open Quantum Materials Database"}, "ground_state": {"method": "r²SCAN", "program": "our DFT code", "energy_above_hull_meV_per_atom": 20, "magnetic_order": "none"}, "notes_on_the_results": {"notes": ["The supercell has 60 atoms, and its images lie 9.9 Å apart. In that cell, at one mean-value k-point, away from Γ, VASP relaxed five starting distortions with PBEsol, and then with r²SCAN the three lowest that stayed localised. In r²SCAN, at that k-point, the undistorted cell's highest filled orbital is 84% on O and 16% on Y, counting only what lies within spheres about the atoms. The hole's level is the energy of the highest filled orbital of the distorted, neutral cell.", "Self-trapping energy: not settled, since from one starting structure its level reached the other band edge, which a semilocal gap puts too near, and the method can't follow it there. Another starting structure left the hole on a pair of O that were 2.65 Å apart, where it gains 0.58 eV over a free one at the valence-band top, so by this method the trapping energy is at least that.", "In that state its level lies 1.37 eV above the valence-band top. These numbers, and the structure below, are only for information and may be wrong.", "The carrier is shared by two O, which close from 2.65 to 2.43 Å and hold 34% of its orbital each.", "These energies already include pydefect's correction for the cell's small size, mostly for the ions' polarisation beyond it. It lowers the hole's energy by 0.28 eV and deepens its level by 0.54 eV, but those parts depend on the supercell. The correction uses a high-frequency permittivity of 4.0 to 6.1 by axis, and a static permittivity of 12 to 21 by axis."]}, "run_times": {"this_property": ["Our DFT code, r²SCAN single point (10 atoms, 84 k-points): 9 s on 4 vCPUs (AMD EPYC).", "Our DFT code, r²SCAN DFPT Γ-point phonons, permittivity and Born charges with their ground state (10 atoms, 192 k-points, further k-points of its own for the field's response): 38 s on 16 vCPUs (Intel Xeon).", "pydefect, finite-size charge corrections, 8 runs: 2 to 7 s each on 4 vCPUs, summing to 33 s."]}}